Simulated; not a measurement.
{"material": "amorphous Ti₀.₈Ta₀.₂O₂.₁ on 4H-SiC", "family": "amorphous insulators on GaN and silicon carbide", "design": {"channel": "4H-SiC", "host": "Ti", "guest": "Ta", "share": 0.2, "nitrogen": 0}, "what": "one periodic stack of amorphous Ti₀.₈Ta₀.₂O₂.₁ and 4H-SiC(0001), with two interfaces", "formula": "Ta6Ti24C120H24O75Si120", "method": "Quenched from the melt with the learned potential PET-MAD, and partly relaxed in r²SCAN with the channel's inner planes held. The barriers use this stack's line-up, HSE06 edges for the channel, and dielectric-dependent PBE0 edges for the vibrating glass. The channel is two mirrored halves, whose backs are capped with hydrogen and face each other across a gap.", "check_against_measurements": {"summary": "Barriers for holes were compared with 18 photoemission values from three groups, mostly of simple oxides on GaN. A change of insulator within one group's values was 0.63 eV off, against 1.03 eV for predicting no change, but among the metal oxides alone it was hardly better than predicting no change. Barriers for electrons failed the same check (1.6 eV off, no better than no change), and oxynitrides, the interface's own dipole and the other properties are unchecked.", "properties": {"barrier for holes": {"bar": "missed, with an error in a change of 0.63 eV, where 0.5 was allowed and predicting no change gives 1.03", "least_change_taken_as_resolved": "0.65 eV"}}, "failed": {"barrier for electrons": "an error in a change of 1.63 eV, against a bar of 0.50 and 1.60 for predicting no change"}}, "known_limit": "Against 12 measured cases on GaN and SiC, ten of this method's conduction edges were within about 0.8 eV, as often high as low. MgO's was about 3 eV too low, and that of an oxide of Al and Ti 1.5 eV too high. So a change in the barrier for electrons between insulators was no better than predicting none.", "caveats": ["By our own rule, a cell is partly crystallised if its cations' strongest Bragg peak is over half a perfect crystal's. Glassy ones have 0.15 to 0.4 of it, and some lie between.", "The hybrid's gaps of these glasses can miss those of real films by about 2 eV either way. Silica's is 9.9 eV against a measured 8.9 (Afanas'ev and Stesmans, 2000), and MgO's barriers on GaN are 2.3 eV for holes and 0.1 for electrons, against a measured 1.2 and 2.8 (Supardan and colleagues, 2019)."], "quench_ps": 13.8, "partly_crystallised": false, "strongest_bragg_peak_of_the_cations": 0.371, "barriers_ev": {"electrons": -0.167, "holes": 1.897}, "r2scan_gap_at_one_k_point_ev": 1.961, "largest_force_left_ev_angstrom": 0.105, "structure_from_learned_potential": {"lattice_angstrom": [[9.228, 5.328, 0.0], [-9.228, 5.328, 0.0], [0.0, 0.0, 42.838]], "sites_fractional": [["Si", 0.0027, 0.5014, 0.6399], ["Si", 0.17, 0.8395, 0.6406], ["Si", 0.0039, 0.0036, 0.639], ["Si", 0.1692, 0.3393, 0.6399], ["Si", 0.3401, 0.6743, 0.6397], ["Si", 0.3385, 0.1691, 0.6403], ["Si", 0.5039, 0.5057, 0.6415], ["Si", 0.6714, 0.8407, 0.6393], ["Si", 0.5029, 0.0025, 0.6384], ["Si", 0.6715, 0.3379, 0.64], ["Si", 0.8413, 0.6752, 0.6409], ["Si", 0.8395, 0.1721, 0.6387], ["C", 0.17, 0.6714, 0.6262], ["C", 0.3363, 0.0027, 0.6246], ["C", 0.1719, 0.1718, 0.626], ["C", 0.3378, 0.505, 0.6258], ["C", 0.5049, 0.8382, 0.6238], ["C", 0.5036, 0.3382, 0.6261], ["C", 0.6712, 0.6714, 0.6264], ["C", 0.8379, 0.0045, 0.6243], ["C", 0.6703, 0.1704, 0.6252], ["C", 0.8368, 0.5056, 0.6258], ["C", 0.0049, 0.8379, 0.6245], ["C", 0.0035, 0.3371, 0.6238], ["Si", 0.1671, 0.6676, 0.5816], ["Si", 0.3333, 0.0, 0.5809], ["Si", 0.1676, 0.1675, 0.5814], ["Si", 0.3341, 0.5008, 0.5814], ["Si", 0.5007, 0.834, 0.5805], ["Si", 0.5004, 0.3343, 0.5815], ["Si", 0.6674, 0.6672, 0.5817], ["Si", 0.834, 0.0006, 0.5807], ["Si", 0.6672, 0.1673, 0.581], ["Si", 0.8338, 0.5011, 0.5814], ["Si", 0.0007, 0.8338, 0.5809], ["Si", 0.0006, 0.3339, 0.5806], ["C", 0.1667, 0.5, 0.5664], ["C", 0.3333, 0.8333, 0.5664], ["C", 0.1667, 1.0, 0.5664], ["C", 0.3333, 0.3333, 0.5664], ["C", 0.5, 0.6667, 0.5664], ["C", 0.5, 0.1667, 0.5664], ["C", 0.6667, 0.5, 0.5664], ["C", 0.8333, 0.8333, 0.5664], ["C", 0.6667, 1.0, 0.5664], ["C", 0.8333, 0.3333, 0.5664], ["C", 0.0, 0.6667, 0.5664], ["C", 0.0, 0.1667, 0.5664], ["Si", 0.1667, 0.5, 0.5222], ["Si", 0.3333, 0.8333, 0.5222], ["Si", 0.1667, 1.0, 0.5222], ["Si", 0.3333, 0.3333, 0.5222], ["Si", 0.5, 0.6667, 0.5222], ["Si", 0.5, 0.1667, 0.5222], ["Si", 0.6667, 0.5, 0.5222], ["Si", 0.8333, 0.8333, 0.5222], ["Si", 0.6667, 1.0, 0.5222], ["Si", 0.8333, 0.3333, 0.5222], ["Si", 0.0, 0.6667, 0.5222], ["Si", 0.0, 0.1667, 0.5222], ["C", 0.1667, 0.6667, 0.5074], ["C", 0.3333, 0.0, 0.5074], ["C", 0.1667, 0.1667, 0.5074], ["C", 0.3333, 0.5, 0.5074], ["C", 0.5, 0.8333, 0.5074], ["C", 0.5, 0.3333, 0.5074], ["C", 0.6667, 0.6667, 0.5074], ["C", 0.8333, 0.0, 0.5074], ["C", 0.6667, 0.1667, 0.5074], ["C", 0.8333, 0.5, 0.5074], ["C", 0.0, 0.8333, 0.5074], ["C", 0.0, 0.3333, 0.5074], ["Si", 0.1667, 0.6667, 0.4634], ["Si", 0.3333, 0.0, 0.4634], ["Si", 0.1667, 0.1667, 0.4634], ["Si", 0.3333, 0.5, 0.4634], ["Si", 0.5, 0.8333, 0.4634], ["Si", 0.5, 0.3333, 0.4634], ["Si", 0.6667, 0.6667, 0.4634], ["Si", 0.8333, 0.0, 0.4634], ["Si", 0.6667, 0.1667, 0.4634], ["Si", 0.8333, 0.5, 0.4634], ["Si", 0.0, 0.8333, 0.4634], ["Si", 0.0, 0.3333, 0.4634], ["C", 1.0, 0.5, 0.4488], ["C", 0.1667, 0.8333, 0.4488], ["C", 0.0, 0.0, 0.4488], ["C", 0.1667, 0.3333, 0.4488], ["C", 0.3333, 0.6667, 0.4488], ["C", 0.3333, 0.1667, 0.4488], ["C", 0.5, 0.5, 0.4488], ["C", 0.6667, 0.8333, 0.4488], ["C", 0.5, 1.0, 0.4488], ["C", 0.6667, 0.3333, 0.4488], ["C", 0.8333, 0.6667, 0.4488], ["C", 0.8333, 0.1667, 0.4488], ["Si", 1.0, 0.5, 0.4046], ["Si", 0.1667, 0.8333, 0.4046], ["Si", 0.0, 0.0, 0.4046], ["Si", 0.1667, 0.3333, 0.4046], ["Si", 0.3333, 0.6667, 0.4046], ["Si", 0.3333, 0.1667, 0.4046], ["Si", 0.5, 0.5, 0.4046], ["Si", 0.6667, 0.8333, 0.4046], ["Si", 0.5, 1.0, 0.4046], ["Si", 0.6667, 0.3333, 0.4046], ["Si", 0.8333, 0.6667, 0.4046], ["Si", 0.8333, 0.1667, 0.4046], ["C", 0.1667, 0.6667, 0.3899], ["C", 0.3333, 0.0, 0.3899], ["C", 0.1667, 0.1667, 0.3899], ["C", 0.3333, 0.5, 0.3899], ["C", 0.5, 0.8333, 0.3899], ["C", 0.5, 0.3333, 0.3899], ["C", 0.6667, 0.6667, 0.3899], ["C", 0.8333, 0.0, 0.3899], ["C", 0.6667, 0.1667, 0.3899], ["C", 0.8333, 0.5, 0.3899], ["C", 0.0, 0.8333, 0.3899], ["C", 0.0, 0.3333, 0.3899], ["H", 0.1667, 0.6667, 0.3649], ["H", 0.3333, 0.0, 0.3649], ["H", 0.1667, 0.1667, 0.3649], ["H", 0.3333, 0.5, 0.3649], ["H", 0.5, 0.8333, 0.3649], ["H", 0.5, 0.3333, 0.3649], ["H", 0.6667, 0.6667, 0.3649], ["H", 0.8333, 0.0, 0.3649], ["H", 0.6667, 0.1667, 0.3649], ["H", 0.8333, 0.5, 0.3649], ["H", 0.0, 0.8333, 0.3649], ["H", 0.0, 0.3333, 0.3649], ["Si", 0.9976, 0.4979, 0.0017], ["Si", 0.1582, 0.8285, 0.0003], ["Si", 0.9963, 0.996, 0.9983], ["Si", 0.1577, 0.3271, 0.9992], ["Si", 0.3317, 0.6661, 1.0], ["Si", 0.3281, 0.1666, 0.9984], ["Si", 0.4996, 0.5024, 0.9986], ["Si", 0.6635, 0.834, 0.0036], ["Si", 0.4964, 0.9961, 0.9988], ["Si", 0.669, 0.3367, 0.9989], ["Si", 0.8278, 0.6684, 0.0022], ["Si", 0.8308, 0.1647, 0.9999], ["C", 0.1653, 0.6657, 0.0146], ["C", 0.3294, 0.9986, 0.0128], ["C", 0.1619, 0.1636, 0.0141], ["C", 0.3289, 0.4962, 0.0128], ["C", 0.4959, 0.8324, 0.0158], ["C", 0.4988, 0.3337, 0.0125], ["C", 0.6614, 0.6653, 0.0163], ["C", 0.8332, 0.0001, 0.0149], ["C", 0.6633, 0.1659, 0.0132], ["C", 0.8318, 0.5018, 0.0152], ["C", 0.9962, 0.8333, 0.0155], ["C", 0.996, 0.3309, 0.0155], ["Si", 0.1667, 0.6667, 0.0588], ["Si", 0.3327, 1.0, 0.058], ["Si", 0.1655, 0.1658, 0.0583], ["Si", 0.3326, 0.4991, 0.058], ["Si", 0.4989, 0.8333, 0.0593], ["Si", 0.4998, 0.3335, 0.0578], ["Si", 0.6655, 0.666, 0.0596], ["Si", 0.8343, 0.0006, 0.0589], ["Si", 0.666, 0.1665, 0.0581], ["Si", 0.8329, 0.5002, 0.059], ["Si", 0.9996, 0.8339, 0.0591], ["Si", 0.9994, 0.3326, 0.059], ["C", 0.1667, 0.5, 0.0733], ["C", 0.3333, 0.8333, 0.0733], ["C", 0.1667, 1.0, 0.0733], ["C", 0.3333, 0.3333, 0.0733], ["C", 0.5, 0.6667, 0.0733], ["C", 0.5, 0.1667, 0.0733], ["C", 0.6667, 0.5, 0.0733], ["C", 0.8333, 0.8333, 0.0733], ["C", 0.6667, 1.0, 0.0733], ["C", 0.8333, 0.3333, 0.0733], ["C", 0.0, 0.6667, 0.0733], ["C", 0.0, 0.1667, 0.0733], ["Si", 0.1667, 0.5, 0.1176], ["Si", 0.3333, 0.8333, 0.1176], ["Si", 0.1667, 1.0, 0.1176], ["Si", 0.3333, 0.3333, 0.1176], ["Si", 0.5, 0.6667, 0.1176], ["Si", 0.5, 0.1667, 0.1176], ["Si", 0.6667, 0.5, 0.1176], ["Si", 0.8333, 0.8333, 0.1176], ["Si", 0.6667, 1.0, 0.1176], ["Si", 0.8333, 0.3333, 0.1176], ["Si", 0.0, 0.6667, 0.1176], ["Si", 0.0, 0.1667, 0.1176], ["C", 0.1667, 0.6667, 0.1323], ["C", 0.3333, 0.0, 0.1323], ["C", 0.1667, 0.1667, 0.1323], ["C", 0.3333, 0.5, 0.1323], ["C", 0.5, 0.8333, 0.1323], ["C", 0.5, 0.3333, 0.1323], ["C", 0.6667, 0.6667, 0.1323], ["C", 0.8333, 0.0, 0.1323], ["C", 0.6667, 0.1667, 0.1323], ["C", 0.8333, 0.5, 0.1323], ["C", 0.0, 0.8333, 0.1323], ["C", 0.0, 0.3333, 0.1323], ["Si", 0.1667, 0.6667, 0.1763], ["Si", 0.3333, 0.0, 0.1763], ["Si", 0.1667, 0.1667, 0.1763], ["Si", 0.3333, 0.5, 0.1763], ["Si", 0.5, 0.8333, 0.1763], ["Si", 0.5, 0.3333, 0.1763], ["Si", 0.6667, 0.6667, 0.1763], ["Si", 0.8333, 0.0, 0.1763], ["Si", 0.6667, 0.1667, 0.1763], ["Si", 0.8333, 0.5, 0.1763], ["Si", 0.0, 0.8333, 0.1763], ["Si", 0.0, 0.3333, 0.1763], ["C", 1.0, 0.5, 0.1909], ["C", 0.1667, 0.8333, 0.1909], ["C", 0.0, 0.0, 0.1909], ["C", 0.1667, 0.3333, 0.1909], ["C", 0.3333, 0.6667, 0.1909], ["C", 0.3333, 0.1667, 0.1909], ["C", 0.5, 0.5, 0.1909], ["C", 0.6667, 0.8333, 0.1909], ["C", 0.5, 1.0, 0.1909], ["C", 0.6667, 0.3333, 0.1909], ["C", 0.8333, 0.6667, 0.1909], ["C", 0.8333, 0.1667, 0.1909], ["Si", 1.0, 0.5, 0.2351], ["Si", 0.1667, 0.8333, 0.2351], ["Si", 0.0, 0.0, 0.2351], ["Si", 0.1667, 0.3333, 0.2351], ["Si", 0.3333, 0.6667, 0.2351], ["Si", 0.3333, 0.1667, 0.2351], ["Si", 0.5, 0.5, 0.2351], ["Si", 0.6667, 0.8333, 0.2351], ["Si", 0.5, 1.0, 0.2351], ["Si", 0.6667, 0.3333, 0.2351], ["Si", 0.8333, 0.6667, 0.2351], ["Si", 0.8333, 0.1667, 0.2351], ["C", 0.1667, 0.6667, 0.2498], ["C", 0.3333, 0.0, 0.2498], ["C", 0.1667, 0.1667, 0.2498], ["C", 0.3333, 0.5, 0.2498], ["C", 0.5, 0.8333, 0.2498], ["C", 0.5, 0.3333, 0.2498], ["C", 0.6667, 0.6667, 0.2498], ["C", 0.8333, 0.0, 0.2498], ["C", 0.6667, 0.1667, 0.2498], ["C", 0.8333, 0.5, 0.2498], ["C", 0.0, 0.8333, 0.2498], ["C", 0.0, 0.3333, 0.2498], ["H", 0.1667, 0.6667, 0.2748], ["H", 0.3333, 0.0, 0.2748], ["H", 0.1667, 0.1667, 0.2748], ["H", 0.3333, 0.5, 0.2748], ["H", 0.5, 0.8333, 0.2748], ["H", 0.5, 0.3333, 0.2748], ["H", 0.6667, 0.6667, 0.2748], ["H", 0.8333, 0.0, 0.2748], ["H", 0.6667, 0.1667, 0.2748], ["H", 0.8333, 0.5, 0.2748], ["H", 0.0, 0.8333, 0.2748], ["H", 0.0, 0.3333, 0.2748], ["Ti", 0.4079, 0.7541, 0.7687], ["O", 0.8662, 0.6997, 0.679], ["O", 0.3166, 0.8015, 0.9041], ["O", 0.17, 0.8584, 0.6792], ["O", 0.9594, 0.332, 0.9117], ["Ti", 0.3368, 0.3747, 0.7854], ["O", 0.9975, 0.2356, 0.8475], ["O", 0.1237, 0.8103, 0.9627], ["O", 0.1326, 0.9111, 0.7994], ["Ti", 0.5237, 0.546, 0.722], ["O", 0.8238, 0.0575, 0.8972], ["O", 0.9046, 0.8817, 0.8565], ["O", 0.3714, 0.5901, 0.7936], ["O", 0.363, 0.265, 0.8843], ["Ti", 0.6893, 0.332, 0.7197], ["O", 0.1, 0.6994, 0.8474], ["O", 0.8697, 0.3818, 0.7341], ["O", 0.5666, 0.7719, 0.91], ["O", 0.4123, 0.8889, 0.7314], ["O", 0.9868, 0.6902, 0.7349], ["O", 0.9257, 0.9204, 0.7314], ["O", 0.1453, 0.5029, 0.7332], ["O", 0.6769, 0.3355, 0.678], ["Ti", 0.0061, 0.8278, 0.7067], ["O", 0.6975, 0.9271, 0.8422], ["O", 0.8378, 0.1611, 0.9618], ["O", 0.4298, 0.1073, 0.9133], ["O", 0.9999, 0.4852, 0.6773], ["Ti", 0.7745, 0.8946, 0.7624], ["Ti", 0.4416, 0.8205, 0.9339], ["Ti", 0.7456, 0.8778, 0.8777], ["Ti", 0.9841, 0.1903, 0.9332], ["O", 0.4921, 0.974, 0.9608], ["Ti", 0.6093, 0.501, 0.8372], ["O", 0.1229, 0.1939, 0.9038], ["Ti", 0.3742, 0.0364, 0.7057], ["O", 0.5216, 0.5296, 0.9604], ["O", 0.3407, 0.6764, 0.9616], ["Ta", 0.0414, 0.5654, 0.7582], ["O", 0.2167, 0.7262, 0.773], ["Ta", 0.8511, 0.4198, 0.9308], ["O", 0.4952, 0.994, 0.6771], ["Ta", 0.3015, 0.0117, 0.7759], ["O", 0.6303, 0.1079, 0.8569], ["O", 0.997, 0.9957, 0.6771], ["Ta", 0.9923, 0.9515, 0.8185], ["O", 0.1609, 0.3482, 0.6777], ["Ti", 0.9721, 0.2576, 0.8061], ["O", 0.8029, 0.5917, 0.8416], ["Ti", 0.3932, 0.6005, 0.8396], ["Ti", 0.2794, 0.1318, 0.9191], ["O", 0.6017, 0.8623, 0.785], ["O", 0.9842, 0.1957, 0.7271], ["O", 0.1305, 0.9425, 0.9076], ["O", 0.708, 0.9661, 0.7303], ["Ti", 0.5035, 0.1731, 0.8737], ["Ti", 0.5064, 0.8366, 0.7033], ["O", 0.6973, 0.3589, 0.9608], ["Ti", 0.2789, 0.8236, 0.8631], ["O", 0.9895, 0.4868, 0.9639], ["O", 0.4539, 0.6819, 0.7328], ["Ta", 0.986, 0.8041, 0.9325], ["Ti", 0.6493, 0.699, 0.9394], ["O", 0.7667, 0.1662, 0.8006], ["O", 0.3505, 0.1559, 0.6781], ["O", 0.8545, 0.1763, 0.6768], ["O", 0.8405, 0.7884, 0.7917], ["O", 0.3137, 0.1725, 0.9607], ["O", 0.1494, 0.2981, 0.7876], ["O", 0.7098, 0.286, 0.9004], ["O", 0.6736, 0.861, 0.6773], ["O", 0.3727, 0.4002, 0.8309], ["O", 0.8818, 0.3884, 0.8525], ["O", 0.2206, 0.9801, 0.7344], ["O", 0.6847, 0.7055, 0.7446], ["O", 0.5161, 0.1684, 0.7311], ["O", 0.9253, 0.6087, 0.9157], ["O", 0.59, 0.5032, 0.7938], ["O", 0.3983, 0.7774, 0.8415], ["O", 0.5077, 0.5135, 0.6799], ["Ti", 0.0328, 0.3644, 0.7044], ["O", 0.6627, 0.4765, 0.7341], ["O", 0.0261, 0.4518, 0.7978], ["Ti", 0.7513, 0.6073, 0.7711], ["O", 0.3503, 0.0126, 0.8546], ["O", 0.4462, 0.9772, 0.7929], ["O", 0.8167, 0.6842, 0.9641], ["Ta", 0.209, 0.2823, 0.8635], ["Ti", 0.8749, 0.0405, 0.7045], ["O", 0.9917, 0.9836, 0.9593], ["O", 0.1276, 0.3027, 0.9614], ["O", 0.3806, 0.4085, 0.743], ["Ti", 0.8175, 0.223, 0.8752], ["O", 0.1516, 0.1208, 0.8362], ["O", 0.8094, 0.7823, 0.9117], ["O", 0.921, 0.0487, 0.7927], ["O", 0.5737, 0.3251, 0.8469], ["O", 0.8828, 0.5573, 0.7865], ["Ti", 0.9418, 0.548, 0.8301], ["O", 0.249, 0.4817, 0.8668], ["Ti", 0.6167, 0.0097, 0.8164], ["O", 0.5707, 0.6412, 0.8556], ["O", 0.6579, 0.8341, 0.9653], ["O", 0.3661, 0.7002, 0.6771], ["O", 0.351, 0.1973, 0.7843]]}, "structure_after_r2scan": {"lattice_angstrom": [[9.228, 5.328, 0.0], [-9.228, 5.328, 0.0], [0.0, 0.0, 42.838]], "sites_fractional": [["Si", 0.0023, 0.4973, 0.64], ["Si", 0.1689, 0.8356, 0.6399], ["Si", 0.0027, 0.9995, 0.639], ["Si", 0.1689, 0.3354, 0.6396], ["Si", 0.3385, 0.6702, 0.6394], ["Si", 0.3377, 0.1654, 0.6402], ["Si", 0.5028, 0.5016, 0.6413], ["Si", 0.6699, 0.837, 0.6391], ["Si", 0.5014, 0.9983, 0.6383], ["Si", 0.6708, 0.3348, 0.6395], ["Si", 0.8401, 0.6707, 0.6404], ["Si", 0.8386, 0.1682, 0.6387], ["C", 0.1689, 0.6677, 0.6262], ["C", 0.3357, 0.9998, 0.6246], ["C", 0.171, 0.1679, 0.6261], ["C", 0.3371, 0.5018, 0.6258], ["C", 0.5035, 0.8347, 0.6238], ["C", 0.5027, 0.3349, 0.6261], ["C", 0.6701, 0.668, 0.6266], ["C", 0.8368, 0.0011, 0.6244], ["C", 0.6693, 0.1669, 0.6254], ["C", 0.8367, 0.5022, 0.6257], ["C", 0.0036, 0.8346, 0.6244], ["C", 0.0028, 0.3335, 0.6238], ["Si", 0.1669, 0.6668, 0.5815], ["Si", 0.3333, 0.9996, 0.5808], ["Si", 0.1675, 0.1668, 0.5814], ["Si", 0.3341, 0.5003, 0.5814], ["Si", 0.5005, 0.8335, 0.5805], ["Si", 0.5002, 0.3337, 0.5815], ["Si", 0.6672, 0.6667, 0.5816], ["Si", 0.8339, 0.0001, 0.5807], ["Si", 0.6671, 0.1666, 0.581], ["Si", 0.834, 0.5006, 0.5813], ["Si", 0.0005, 0.8333, 0.5808], ["Si", 0.0004, 0.3333, 0.5806], ["C", 0.1667, 0.5, 0.5664], ["C", 0.3333, 0.8333, 0.5664], ["C", 0.1667, 1.0, 0.5664], ["C", 0.3333, 0.3333, 0.5664], ["C", 0.5, 0.6667, 0.5664], ["C", 0.5, 0.1667, 0.5664], ["C", 0.6667, 0.5, 0.5664], ["C", 0.8333, 0.8333, 0.5664], ["C", 0.6667, 1.0, 0.5664], ["C", 0.8333, 0.3333, 0.5664], ["C", 0.0, 0.6667, 0.5664], ["C", 0.0, 0.1667, 0.5664], ["Si", 0.1667, 0.5, 0.5222], ["Si", 0.3333, 0.8333, 0.5222], ["Si", 0.1667, 1.0, 0.5222], ["Si", 0.3333, 0.3333, 0.5222], ["Si", 0.5, 0.6667, 0.5222], ["Si", 0.5, 0.1667, 0.5222], ["Si", 0.6667, 0.5, 0.5222], ["Si", 0.8333, 0.8333, 0.5222], ["Si", 0.6667, 1.0, 0.5222], ["Si", 0.8333, 0.3333, 0.5222], ["Si", 0.0, 0.6667, 0.5222], ["Si", 0.0, 0.1667, 0.5222], ["C", 0.1667, 0.6667, 0.5074], ["C", 0.3333, 0.0, 0.5074], ["C", 0.1667, 0.1667, 0.5074], ["C", 0.3333, 0.5, 0.5074], ["C", 0.5, 0.8333, 0.5074], ["C", 0.5, 0.3333, 0.5074], ["C", 0.6667, 0.6667, 0.5074], ["C", 0.8333, 0.0, 0.5074], ["C", 0.6667, 0.1667, 0.5074], ["C", 0.8333, 0.5, 0.5074], ["C", 0.0, 0.8333, 0.5074], ["C", 0.0, 0.3333, 0.5074], ["Si", 0.1667, 0.6667, 0.4634], ["Si", 0.3333, 0.0, 0.4634], ["Si", 0.1667, 0.1667, 0.4634], ["Si", 0.3333, 0.5, 0.4634], ["Si", 0.5, 0.8333, 0.4634], ["Si", 0.5, 0.3333, 0.4634], ["Si", 0.6667, 0.6667, 0.4634], ["Si", 0.8333, 0.0, 0.4634], ["Si", 0.6667, 0.1667, 0.4634], ["Si", 0.8333, 0.5, 0.4634], ["Si", 0.0, 0.8333, 0.4634], ["Si", 0.0, 0.3333, 0.4634], ["C", 1.0, 0.5, 0.4488], ["C", 0.1667, 0.8333, 0.4488], ["C", 0.0, 0.0, 0.4488], ["C", 0.1667, 0.3333, 0.4488], ["C", 0.3333, 0.6667, 0.4488], ["C", 0.3333, 0.1667, 0.4488], ["C", 0.5, 0.5, 0.4488], ["C", 0.6667, 0.8333, 0.4488], ["C", 0.5, 1.0, 0.4488], ["C", 0.6667, 0.3333, 0.4488], ["C", 0.8333, 0.6667, 0.4488], ["C", 0.8333, 0.1667, 0.4488], ["Si", 1.0, 0.5, 0.4046], ["Si", 0.1667, 0.8333, 0.4046], ["Si", 0.0, 0.0, 0.4046], ["Si", 0.1667, 0.3333, 0.4046], ["Si", 0.3333, 0.6667, 0.4046], ["Si", 0.3333, 0.1667, 0.4046], ["Si", 0.5, 0.5, 0.4046], ["Si", 0.6667, 0.8333, 0.4046], ["Si", 0.5, 1.0, 0.4046], ["Si", 0.6667, 0.3333, 0.4046], ["Si", 0.8333, 0.6667, 0.4046], ["Si", 0.8333, 0.1667, 0.4046], ["C", 0.1667, 0.6667, 0.3899], ["C", 0.3333, 0.0, 0.3899], ["C", 0.1667, 0.1667, 0.3899], ["C", 0.3333, 0.5, 0.3899], ["C", 0.5, 0.8333, 0.3899], ["C", 0.5, 0.3333, 0.3899], ["C", 0.6667, 0.6667, 0.3899], ["C", 0.8333, 0.0, 0.3899], ["C", 0.6667, 0.1667, 0.3899], ["C", 0.8333, 0.5, 0.3899], ["C", 0.0, 0.8333, 0.3899], ["C", 0.0, 0.3333, 0.3899], ["H", 0.1667, 0.6667, 0.3649], ["H", 0.3333, 0.0, 0.3649], ["H", 0.1667, 0.1667, 0.3649], ["H", 0.3333, 0.5, 0.3649], ["H", 0.5, 0.8333, 0.3649], ["H", 0.5, 0.3333, 0.3649], ["H", 0.6667, 0.6667, 0.3649], ["H", 0.8333, 0.0, 0.3649], ["H", 0.6667, 0.1667, 0.3649], ["H", 0.8333, 0.5, 0.3649], ["H", 0.0, 0.8333, 0.3649], ["H", 0.0, 0.3333, 0.3649], ["Si", 0.9978, 0.4973, 0.0015], ["Si", 0.155, 0.826, 0.9993], ["Si", 0.995, 0.0014, 0.9996], ["Si", 0.1606, 0.3295, 0.0003], ["Si", 0.3314, 0.6652, 0.0005], ["Si", 0.3262, 0.163, 0.9979], ["Si", 0.4994, 0.5005, 0.9991], ["Si", 0.6636, 0.8332, 0.003], ["Si", 0.4955, 0.9931, 0.9988], ["Si", 0.6661, 0.3329, 0.9994], ["Si", 0.8293, 0.6677, 0.0022], ["Si", 0.8301, 0.1681, 1.0], ["C", 0.1645, 0.6653, 0.0145], ["C", 0.3278, 0.9958, 0.0123], ["C", 0.1635, 0.165, 0.0145], ["C", 0.3302, 0.4969, 0.0135], ["C", 0.4962, 0.8308, 0.0159], ["C", 0.4968, 0.331, 0.0125], ["C", 0.6628, 0.6652, 0.016], ["C", 0.8305, 0.0017, 0.0149], ["C", 0.6615, 0.1638, 0.0137], ["C", 0.8311, 0.5004, 0.015], ["C", 0.9959, 0.8352, 0.015], ["C", 0.9969, 0.3313, 0.0157], ["Si", 0.1666, 0.6667, 0.0587], ["Si", 0.3322, 0.9991, 0.0577], ["Si", 0.1661, 0.1661, 0.0585], ["Si", 0.3328, 0.4992, 0.0583], ["Si", 0.4991, 0.833, 0.0593], ["Si", 0.4992, 0.3327, 0.0578], ["Si", 0.6657, 0.6659, 0.0594], ["Si", 0.8333, 0.0009, 0.0589], ["Si", 0.6655, 0.1658, 0.0583], ["Si", 0.8328, 0.4999, 0.0589], ["Si", 0.9997, 0.8343, 0.0589], ["Si", 0.9994, 0.3326, 0.0591], ["C", 0.1667, 0.5, 0.0733], ["C", 0.3333, 0.8333, 0.0733], ["C", 0.1667, 1.0, 0.0733], ["C", 0.3333, 0.3333, 0.0733], ["C", 0.5, 0.6667, 0.0733], ["C", 0.5, 0.1667, 0.0733], ["C", 0.6667, 0.5, 0.0733], ["C", 0.8333, 0.8333, 0.0733], ["C", 0.6667, 1.0, 0.0733], ["C", 0.8333, 0.3333, 0.0733], ["C", 0.0, 0.6667, 0.0733], ["C", 0.0, 0.1667, 0.0733], ["Si", 0.1667, 0.5, 0.1176], ["Si", 0.3333, 0.8333, 0.1176], ["Si", 0.1667, 1.0, 0.1176], ["Si", 0.3333, 0.3333, 0.1176], ["Si", 0.5, 0.6667, 0.1176], ["Si", 0.5, 0.1667, 0.1176], ["Si", 0.6667, 0.5, 0.1176], ["Si", 0.8333, 0.8333, 0.1176], ["Si", 0.6667, 1.0, 0.1176], ["Si", 0.8333, 0.3333, 0.1176], ["Si", 0.0, 0.6667, 0.1176], ["Si", 0.0, 0.1667, 0.1176], ["C", 0.1667, 0.6667, 0.1323], ["C", 0.3333, 0.0, 0.1323], ["C", 0.1667, 0.1667, 0.1323], ["C", 0.3333, 0.5, 0.1323], ["C", 0.5, 0.8333, 0.1323], ["C", 0.5, 0.3333, 0.1323], ["C", 0.6667, 0.6667, 0.1323], ["C", 0.8333, 0.0, 0.1323], ["C", 0.6667, 0.1667, 0.1323], ["C", 0.8333, 0.5, 0.1323], ["C", 0.0, 0.8333, 0.1323], ["C", 0.0, 0.3333, 0.1323], ["Si", 0.1667, 0.6667, 0.1763], ["Si", 0.3333, 0.0, 0.1763], ["Si", 0.1667, 0.1667, 0.1763], ["Si", 0.3333, 0.5, 0.1763], ["Si", 0.5, 0.8333, 0.1763], ["Si", 0.5, 0.3333, 0.1763], ["Si", 0.6667, 0.6667, 0.1763], ["Si", 0.8333, 0.0, 0.1763], ["Si", 0.6667, 0.1667, 0.1763], ["Si", 0.8333, 0.5, 0.1763], ["Si", 0.0, 0.8333, 0.1763], ["Si", 0.0, 0.3333, 0.1763], ["C", 1.0, 0.5, 0.1909], ["C", 0.1667, 0.8333, 0.1909], ["C", 0.0, 0.0, 0.1909], ["C", 0.1667, 0.3333, 0.1909], ["C", 0.3333, 0.6667, 0.1909], ["C", 0.3333, 0.1667, 0.1909], ["C", 0.5, 0.5, 0.1909], ["C", 0.6667, 0.8333, 0.1909], ["C", 0.5, 1.0, 0.1909], ["C", 0.6667, 0.3333, 0.1909], ["C", 0.8333, 0.6667, 0.1909], ["C", 0.8333, 0.1667, 0.1909], ["Si", 1.0, 0.5, 0.2351], ["Si", 0.1667, 0.8333, 0.2351], ["Si", 0.0, 0.0, 0.2351], ["Si", 0.1667, 0.3333, 0.2351], ["Si", 0.3333, 0.6667, 0.2351], ["Si", 0.3333, 0.1667, 0.2351], ["Si", 0.5, 0.5, 0.2351], ["Si", 0.6667, 0.8333, 0.2351], ["Si", 0.5, 1.0, 0.2351], ["Si", 0.6667, 0.3333, 0.2351], ["Si", 0.8333, 0.6667, 0.2351], ["Si", 0.8333, 0.1667, 0.2351], ["C", 0.1667, 0.6667, 0.2498], ["C", 0.3333, 0.0, 0.2498], ["C", 0.1667, 0.1667, 0.2498], ["C", 0.3333, 0.5, 0.2498], ["C", 0.5, 0.8333, 0.2498], ["C", 0.5, 0.3333, 0.2498], ["C", 0.6667, 0.6667, 0.2498], ["C", 0.8333, 0.0, 0.2498], ["C", 0.6667, 0.1667, 0.2498], ["C", 0.8333, 0.5, 0.2498], ["C", 0.0, 0.8333, 0.2498], ["C", 0.0, 0.3333, 0.2498], ["H", 0.1667, 0.6667, 0.2748], ["H", 0.3333, 0.0, 0.2748], ["H", 0.1667, 0.1667, 0.2748], ["H", 0.3333, 0.5, 0.2748], ["H", 0.5, 0.8333, 0.2748], ["H", 0.5, 0.3333, 0.2748], ["H", 0.6667, 0.6667, 0.2748], ["H", 0.8333, 0.0, 0.2748], ["H", 0.6667, 0.1667, 0.2748], ["H", 0.8333, 0.5, 0.2748], ["H", 0.0, 0.8333, 0.2748], ["H", 0.0, 0.3333, 0.2748], ["Ti", 0.4009, 0.7263, 0.7686], ["O", 0.8636, 0.6901, 0.6787], ["O", 0.3021, 0.773, 0.9052], ["O", 0.1689, 0.852, 0.6786], ["O", 0.9528, 0.2961, 0.91], ["Ti", 0.3285, 0.328, 0.7855], ["O", 0.9889, 0.207, 0.8472], ["O", 0.1123, 0.7957, 0.962], ["O", 0.1112, 0.8726, 0.8002], ["Ti", 0.5152, 0.5253, 0.7223], ["O", 0.8, 0.0177, 0.8937], ["O", 0.8927, 0.8464, 0.8567], ["O", 0.3628, 0.5672, 0.7944], ["O", 0.3437, 0.2209, 0.8848], ["Ti", 0.6887, 0.3198, 0.7187], ["O", 0.0855, 0.6597, 0.8483], ["O", 0.8687, 0.3673, 0.7336], ["O", 0.5567, 0.7512, 0.9104], ["O", 0.4089, 0.8754, 0.7324], ["O", 0.9916, 0.6754, 0.7327], ["O", 0.9162, 0.9002, 0.7313], ["O", 0.1442, 0.4879, 0.7335], ["O", 0.6767, 0.3323, 0.6775], ["Ti", 0.0045, 0.8148, 0.7057], ["O", 0.6901, 0.8946, 0.8391], ["O", 0.8406, 0.1842, 0.9612], ["O", 0.4134, 0.065, 0.9139], ["O", 0.0003, 0.4773, 0.6774], ["Ti", 0.7704, 0.8747, 0.7617], ["Ti", 0.4384, 0.8111, 0.934], ["Ti", 0.7282, 0.8398, 0.8751], ["Ti", 0.0022, 0.174, 0.9377], ["O", 0.4931, 0.9662, 0.961], ["Ti", 0.5946, 0.4665, 0.8381], ["O", 0.1124, 0.1688, 0.9047], ["Ti", 0.3702, 0.0278, 0.705], ["O", 0.5203, 0.5229, 0.9608], ["O", 0.3405, 0.6705, 0.9621], ["Ta", 0.0348, 0.5479, 0.7568], ["O", 0.2113, 0.7147, 0.7728], ["Ta", 0.8423, 0.3663, 0.9333], ["O", 0.4904, 0.9835, 0.6772], ["Ta", 0.2798, 0.9597, 0.7759], ["O", 0.6177, 0.0743, 0.8564], ["O", 0.9934, 0.9868, 0.6773], ["Ta", 0.9761, 0.9208, 0.8185], ["O", 0.1615, 0.3402, 0.6775], ["Ti", 0.9646, 0.235, 0.8057], ["O", 0.7882, 0.5597, 0.8383], ["Ti", 0.3814, 0.57, 0.839], ["Ti", 0.2639, 0.0919, 0.9194], ["O", 0.5895, 0.8375, 0.7836], ["O", 0.9815, 0.1815, 0.7267], ["O", 0.1092, 0.9041, 0.9072], ["O", 0.7037, 0.9501, 0.7309], ["Ti", 0.4916, 0.1353, 0.8746], ["Ti", 0.4999, 0.824, 0.7032], ["O", 0.689, 0.3401, 0.9613], ["Ti", 0.2647, 0.7877, 0.8639], ["O", 0.9893, 0.4828, 0.9638], ["O", 0.4475, 0.6624, 0.7319], ["Ta", 0.9684, 0.7432, 0.9288], ["Ti", 0.6457, 0.6885, 0.9395], ["O", 0.7598, 0.1415, 0.7998], ["O", 0.348, 0.1492, 0.6783], ["O", 0.8532, 0.1692, 0.6772], ["O", 0.8222, 0.761, 0.7926], ["O", 0.3062, 0.1565, 0.96], ["O", 0.1433, 0.273, 0.7889], ["O", 0.6983, 0.2449, 0.9018], ["O", 0.6705, 0.8558, 0.6773], ["O", 0.3626, 0.3646, 0.8314], ["O", 0.8617, 0.349, 0.8496], ["O", 0.2139, 0.9596, 0.734], ["O", 0.6731, 0.68, 0.746], ["O", 0.5179, 0.1574, 0.7295], ["O", 0.9134, 0.5575, 0.9136], ["O", 0.5683, 0.4601, 0.7942], ["O", 0.3892, 0.7461, 0.8434], ["O", 0.5047, 0.504, 0.68], ["Ti", 0.0315, 0.3522, 0.7036], ["O", 0.6577, 0.4593, 0.7344], ["O", 0.0179, 0.43, 0.7968], ["Ti", 0.7325, 0.5783, 0.7732], ["O", 0.3356, 0.9763, 0.8555], ["O", 0.4366, 0.9528, 0.7949], ["O", 0.821, 0.6807, 0.9637], ["Ta", 0.1971, 0.2503, 0.8631], ["Ti", 0.8693, 0.0276, 0.7042], ["O", 0.9854, 0.0131, 0.9609], ["O", 0.1397, 0.3113, 0.962], ["O", 0.3757, 0.3837, 0.7441], ["Ti", 0.81, 0.1888, 0.8758], ["O", 0.1387, 0.0881, 0.8365], ["O", 0.7983, 0.7455, 0.9106], ["O", 0.9141, 0.0244, 0.7918], ["O", 0.5656, 0.2967, 0.8506], ["O", 0.8748, 0.5363, 0.7846], ["Ti", 0.9297, 0.5129, 0.8288], ["O", 0.2347, 0.4485, 0.8655], ["Ti", 0.6095, 0.9853, 0.8157], ["O", 0.5604, 0.6113, 0.8559], ["O", 0.6612, 0.8312, 0.9646], ["O", 0.3608, 0.6912, 0.6771], ["O", 0.3289, 0.1502, 0.7841]]}, "definitions": "The barrier for holes is the channel's valence edge less the insulator's, and that for electrons is the insulator's conduction edge less the channel's. By our own rule, the glass's valence edge passes over one filled level for every 20 anions, which in oxides usually puts it 0.2 to 0.7 eV under the highest, and with nitrogen can put it further. Its conduction edge passes over up to as many empty levels that are spread over fewer than ten atoms.", "run_times": ["r²SCAN and HSE06 on the channel's crystal (8 atoms): 8 s on 16 vCPUs (Intel Xeon).", "melt, quench and vibrations of the glass with PET-MAD, 6 runs (93 atoms): 1,829 to 2,070 s each on 4 vCPUs (AMD EPYC).", "r²SCAN relaxation of the glass in the DFT code, 6 runs (93 atoms): 192 to 493 s each on 16 vCPUs (AMD EPYC, Intel Xeon).", "levels of the glass in the DFT code, once with HSE06 and twice with dielectric-dependent PBE0, 6 runs (93 atoms): 245 to 669 s each on 16 vCPUs (AMD EPYC, Intel Xeon).", "melt and quench of the insulator on the channel with PET-MAD, 10 runs (273 atoms): 1,350 to 2,821 s each on 16 vCPUs (AMD EPYC).", "r²SCAN relaxation of the stack in the DFT code, 10 runs (369 atoms): 240 to 764 s each on 16 vCPUs (Intel Xeon)."]}